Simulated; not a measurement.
{"material": "amorphous SiO₂/largely crystalline HfO₂ with an oxide layer of 75% Ac and 25% Ga", "family": "dipole layers between amorphous silica and largely crystalline hafnia", "design": {"dopant": "Ac", "codopant": "Ga", "share": 25}, "added_cations_1e14_per_cm2": {"Ac": 5.44, "Ga": 1.81}, "method": "Learned potentials made this structure. NEP89 quenched the two films, and PET-MAD relaxed them, and then, with every mass set to 25 u, melted the middle of the stack at 5000 K, held it at 3200 K for 4.5 ps, cooled it to 1400 K in 9 ps and then to 100 K, and relaxed it. r²SCAN at 500 eV (PAW, Γ point, dipole correction) then relaxed it for up to 12 steps, towards 0.12 eV/Å. Atoms tagged 0 stayed where the potentials put them, and those tagged 2 moved as one body. The undoped stacks' and crystalline oxides' values were calculated beforehand in the DFT code, with the same PAW files. A threshold shift is the vacuum step of a blank, which is the same stack with a layer of HfO₂, less this stack's.", "check_against_measurements": "This method missed its check: for six elements, differences between mean shifts were 0.32 V off, where 0.25 was allowed and predicting no change gives 0.44. That supports a large change's direction, and not its size. The other quantities are unchecked. No measured shift was compared for Ac. No measured shift was compared for Ga.", "limits": "There is no silicon channel, gate metal or fixed charge, and the layer was put at the interface by hand. The potentials have no explicit long-range electrostatics. PET-MAD's energies favour large dipoles more than r²SCAN's do, so it probably exaggerates differences between layers. The slab's free faces can set its gap. The melt's height is fixed by an assumed volume for each oxide, which the added thickness mostly repeats.", "note": "This is one small glass. Its step scatters from glass to glass by 0.6 to 1.2 V, depending on the layer, so only the mean of many is a prediction. A state's shares are as the DFT code divides it among the atoms, and another division would give other shares.", "zero_of_the_shifts": "The blank only adds HfO₂ to HfO₂, which should shift nothing, yet its vacuum step lies 0.26 ± 0.05 V from that of the stack with no layer, for an unknown cause. So the zero of these shifts is unsure by about that much, and those from the blank were mostly more negative than the measured ones.", "threshold_shift_of_all_cells_V": {"mean": -0.491, "standard_error": 0.072, "cells": 126, "mean_from_the_stack_with_no_layer": -0.238}, "r2SCAN": {"vacuum_step_hafnia_less_silica_eV": -0.392, "slab_gap_eV": 3.638, "highest_filled_state_shares": {"Si": 0.0, "O": 0.94, "Hf": 0.05, "Ac": 0.0, "Ga": 0.0}, "lowest_empty_state_shares": {"Si": 0.02, "O": 0.61, "Hf": 0.2, "Ac": 0.13, "Ga": 0.05}, "threshold_shift_V": -1.387, "largest_force_left_eV_per_angstrom": 0.091, "dopants": {"Ac": {"effective_coordination_number": 5.94, "oxygen_bond_angstrom": 2.56, "share_of_its_oxygens_on_Si": 0.3, "share_of_its_oxygens_on_Hf": 0.76}, "Ga": {"effective_coordination_number": 4.36, "oxygen_bond_angstrom": 1.918, "share_of_its_oxygens_on_Si": 0.0, "share_of_its_oxygens_on_Hf": 1.0}}, "Si_O_Si_bridges": 44, "oxygens_on_one_Si": 8, "O_O_bonds": 0}, "structure_from_the_learned_potentials": {"cell_angstrom": [10.5, 10.5, 29.0], "elements": "Si O O Si O O O O O O O O O O Si O O O O Si O Si O Si O O O Si O O Si O Si Si O O O O O Si O O Si Si Si Si Si O O O O O O Si Si O O O Si Si Si Si O O O O O O Si Si O O O O O Hf O O Hf Hf O O O Hf Hf O Hf O Hf O O Hf O O O O O O O O O O Hf Hf O Hf O Hf Hf Hf O O Hf O O O O O O O O Hf O O O O O O Hf O O Hf O Hf Hf O Hf O Hf Hf Hf O O O O O Ac O O O Ac O O Ac Ac O Ga Ac Ga O Ac O O O", "tags": "01100000110010110111111101010010011001101110101111100110110000110000011012222112121222122211122222122121112111112111221112112121122211112221212211111111111111111111", "positions_angstrom": [[5.218, 5.362, 7.776], [2.623, 4.537, 12.351], [7.911, 3.85, 8.907], [4.324, 3.213, 5.888], [1.137, 1.319, 5.703], [6.629, 0.207, 5.906], [0.399, 10.289, 7.858], [4.559, 6.758, 7.218], [2.982, 1.51, 12.016], [1.891, 10.436, 10.3], [2.836, 3.386, 5.246], [2.194, 7.564, 6.433], [0.708, 8.282, 9.892], [7.838, 1.337, 8.023], [2.446, 3.012, 9.048], [8.511, 6.308, 9.789], [4.456, 1.588, 6.016], [8.991, 9.507, 9.433], [5.599, 8.262, 9.588], [10.427, 3.092, 10.607], [5.536, 5.582, 9.32], [4.678, 9.55, 9.141], [4.42, 10.279, 10.554], [9.45, 2.945, 13.468], [0.028, 6.51, 5.285], [9.307, 2.013, 10.12], [10.154, 7.907, 7.438], [1.207, 9.257, 11.128], [5.563, 3.87, 5.011], [4.366, 4.037, 7.31], [3.179, 0.849, 10.587], [4.326, 9.26, 6.065], [7.028, 4.199, 5.713], [9.031, 5.032, 8.879], [10.302, 9.957, 11.73], [3.38, 8.829, 8.43], [7.637, 2.713, 5.922], [4.972, 4.09, 11.752], [2.631, 3.018, 16.968], [1.472, 2.885, 5.982], [3.941, 6.476, 11.069], [7.846, 0.18, 11.867], [5.367, 6.84, 10.323], [0.607, 7.782, 6.115], [3.636, 4.821, 11.122], [0.201, 0.11, 6.236], [8.841, 9.669, 11.029], [6.492, 6.655, 11.456], [1.328, 2.554, 10.116], [10.411, 3.228, 12.202], [7.88, 6.742, 15.806], [1.792, 2.91, 7.574], [9.182, 0.542, 5.925], [8.143, 6.656, 11.361], [7.915, 2.289, 9.317], [9.522, 5.233, 7.335], [6.767, 2.026, 10.437], [3.524, 1.841, 9.338], [10.381, 8.952, 8.671], [7.81, 1.194, 6.421], [5.103, 0.162, 6.458], [3.623, 8.076, 7.004], [3.058, 4.413, 9.646], [10.248, 4.489, 9.805], [5.194, 0.178, 8.065], [0.514, 9.245, 5.401], [6.644, 5.122, 7.008], [0.252, 3.848, 5.509], [9.777, 5.136, 5.747], [7.014, 1.646, 12.003], [5.668, 1.51, 12.87], [8.309, 4.967, 5.026], [0.148, 4.182, 20.313], [5.441, 8.389, 22.164], [5.442, 5.67, 21.979], [1.944, 6.924, 23.561], [1.943, 5.671, 21.979], [0.177, 10.174, 16.091], [7.101, 7.271, 17.665], [5.439, 1.669, 23.553], [9.361, 4.514, 17.22], [3.689, 0.376, 23.918], [9.828, 1.58, 14.262], [7.19, 9.507, 22.45], [0.191, 4.262, 22.467], [1.938, 3.144, 22.171], [4.544, 2.831, 16.197], [7.188, 2.816, 23.987], [8.938, 1.669, 23.555], [8.941, 3.147, 22.174], [4.823, 3.279, 18.446], [1.19, 8.56, 16.595], [6.157, 0.516, 19.168], [7.19, 8.071, 23.983], [1.934, 0.42, 21.966], [8.945, 5.675, 21.986], [8.938, 0.422, 21.966], [1.943, 8.391, 22.163], [2.783, 8.524, 15.492], [0.189, 2.816, 23.989], [5.439, 0.418, 21.965], [4.968, 7.357, 14.039], [3.691, 4.259, 22.46], [2.595, 3.336, 18.941], [1.959, 9.205, 18.314], [5.595, 5.059, 19.531], [3.692, 8.072, 23.982], [10.235, 5.467, 18.967], [9.687, 5.984, 15.57], [3.964, 2.8, 13.102], [8.241, 1.942, 17.37], [6.799, 3.681, 20.253], [5.442, 6.923, 23.562], [1.221, 1.726, 18.817], [5.362, 7.063, 19.207], [3.747, 4.582, 20.295], [7.188, 0.374, 23.922], [3.694, 5.627, 23.934], [3.48, 1.7, 20.056], [5.875, 8.926, 17.586], [6.464, 3.602, 15.722], [3.692, 9.507, 22.446], [7.296, 9.996, 15.37], [0.252, 6.774, 17.099], [7.192, 5.628, 23.94], [7.189, 8.97, 20.372], [8.942, 8.394, 22.172], [4.212, 4.208, 14.617], [9.098, 8.496, 19.816], [5.441, 3.143, 22.168], [0.199, 5.628, 23.943], [1.938, 1.669, 23.554], [8.471, 9.075, 17.966], [5.435, 1.99, 20.172], [7.124, 0.202, 17.281], [0.193, 9.755, 20.32], [0.193, 9.509, 22.448], [0.186, 0.374, 23.923], [8.944, 6.926, 23.568], [1.958, 0.15, 19.786], [7.191, 4.261, 22.465], [1.772, 5.161, 18.538], [3.689, 2.817, 23.983], [0.196, 8.072, 23.982], [0.226, 7.177, 19.908], [7.934, 2.749, 12.823], [6.339, 5.377, 13.871], [3.698, 1.636, 14.75], [8.392, 6.679, 19.067], [0.172, 7.489, 14.673], [9.312, 9.627, 14.201], [6.603, 5.232, 17.772], [5.423, 1.027, 16.564], [2.592, 6.999, 19.936], [2.716, 6.807, 13.663], [3.768, 9.388, 20.265], [7.633, 3.725, 17.108], [4.853, 9.895, 14.774], [5.51, 9.085, 19.515], [1.993, 8.572, 12.307], [0.193, 2.089, 16.572], [8.535, 5.806, 12.639], [8.487, 8.228, 11.681], [9.679, 4.138, 14.587]]}, "structure_after_r2SCAN": {"cell_angstrom": [10.5, 10.5, 29.0], "elements": "Si O O Si O O O O O O O O O O Si O O O O Si O Si O Si O O O Si O O Si O Si Si O O O O O Si O O Si Si Si Si Si O O O O O O Si Si O O O Si Si Si Si O O O O O O Si Si O O O O O Hf O O Hf Hf O O O Hf Hf O Hf O Hf O O Hf O O O O O O O O O O Hf Hf O Hf O Hf Hf Hf O O Hf O O O O O O O O Hf O O O O O O Hf O O Hf O Hf Hf O Hf O Hf Hf Hf O O O O O Ac O O O Ac O O Ac Ac O Ga Ac Ga O Ac O O O", "tags": "01100000110010110111111101010010011001101110101111100110110000110000011012222112121222122211122222122121112111112111221112112121122211112221212211111111111111111111", "positions_angstrom": [[5.218, 5.362, 7.776], [2.66, 4.443, 12.334], [7.922, 3.85, 8.893], [4.324, 3.213, 5.888], [1.137, 1.319, 5.703], [6.629, 0.207, 5.906], [0.399, 10.289, 7.858], [4.559, 6.758, 7.218], [2.956, 1.484, 11.999], [1.924, 10.392, 10.267], [2.836, 3.386, 5.246], [2.194, 7.564, 6.433], [0.716, 8.265, 9.866], [7.838, 1.337, 8.023], [2.457, 2.993, 9.045], [8.52, 6.316, 9.744], [4.456, 1.588, 6.016], [8.978, 9.48, 9.4], [5.591, 8.242, 9.582], [10.446, 3.072, 10.596], [5.553, 5.575, 9.31], [4.685, 9.54, 9.142], [4.438, 10.277, 10.546], [9.489, 2.836, 13.438], [0.028, 6.51, 5.285], [9.321, 2.008, 10.095], [10.154, 7.907, 7.438], [1.218, 9.233, 11.109], [5.563, 3.87, 5.011], [4.366, 4.037, 7.31], [3.183, 0.833, 10.58], [4.326, 9.26, 6.065], [7.028, 4.199, 5.713], [9.047, 5.025, 8.882], [10.313, 9.962, 11.667], [3.38, 8.829, 8.43], [7.637, 2.713, 5.922], [5.012, 4.018, 11.708], [2.764, 2.833, 16.946], [1.472, 2.885, 5.982], [3.955, 6.419, 11.062], [7.84, 0.141, 11.81], [5.373, 6.82, 10.331], [0.607, 7.782, 6.115], [3.673, 4.753, 11.118], [0.201, 0.11, 6.236], [8.849, 9.646, 10.997], [6.516, 6.658, 11.44], [1.333, 2.517, 10.087], [10.456, 3.174, 12.188], [7.953, 6.548, 15.786], [1.792, 2.91, 7.574], [9.182, 0.542, 5.925], [8.164, 6.634, 11.326], [7.927, 2.293, 9.31], [9.522, 5.233, 7.335], [6.774, 2.012, 10.407], [3.534, 1.821, 9.323], [10.381, 8.952, 8.671], [7.81, 1.194, 6.421], [5.103, 0.162, 6.458], [3.623, 8.076, 7.004], [3.072, 4.388, 9.635], [10.265, 4.476, 9.801], [5.194, 0.178, 8.065], [0.514, 9.245, 5.401], [6.644, 5.122, 7.008], [0.252, 3.848, 5.509], [9.777, 5.136, 5.747], [7.039, 1.608, 11.963], [5.694, 1.48, 12.81], [8.309, 4.967, 5.026], [0.299, 3.863, 20.244], [5.579, 8.105, 22.082], [5.58, 5.386, 21.897], [2.082, 6.64, 23.479], [2.082, 5.387, 21.897], [0.275, 10.007, 16.058], [7.197, 7.063, 17.648], [5.577, 1.385, 23.471], [9.466, 4.286, 17.2], [3.827, 0.092, 23.835], [9.877, 1.458, 14.188], [7.328, 9.222, 22.368], [0.33, 3.978, 22.385], [2.076, 2.86, 22.089], [4.669, 2.639, 16.161], [7.326, 2.532, 23.905], [9.076, 1.385, 23.473], [9.079, 2.863, 22.092], [4.967, 3.062, 18.415], [1.219, 8.361, 16.583], [6.288, 0.278, 19.116], [7.328, 7.786, 23.901], [2.072, 0.136, 21.884], [9.083, 5.391, 21.904], [9.076, 0.138, 21.884], [2.081, 8.107, 22.081], [2.83, 8.32, 15.52], [0.327, 2.531, 23.906], [5.577, 0.134, 21.883], [5.0, 7.222, 14.02], [3.829, 3.975, 22.378], [2.683, 3.109, 18.909], [2.058, 8.952, 18.281], [5.729, 4.838, 19.5], [3.831, 7.788, 23.9], [10.327, 5.214, 18.967], [9.759, 5.805, 15.609], [4.019, 2.707, 13.103], [8.336, 1.733, 17.309], [6.947, 3.46, 20.208], [5.58, 6.638, 23.48], [1.354, 1.478, 18.738], [5.485, 6.839, 19.152], [3.867, 4.349, 20.228], [7.326, 0.09, 23.84], [3.832, 5.343, 23.852], [3.609, 1.465, 20.003], [5.953, 8.713, 17.504], [6.576, 3.408, 15.669], [3.83, 9.223, 22.364], [7.408, 9.8, 15.334], [0.272, 6.6, 17.156], [7.33, 5.344, 23.858], [7.306, 8.718, 20.301], [9.08, 8.109, 22.09], [4.306, 4.072, 14.613], [9.226, 8.234, 19.764], [5.58, 2.859, 22.086], [0.337, 5.344, 23.861], [2.076, 1.385, 23.472], [8.558, 8.826, 17.925], [5.556, 1.77, 20.072], [7.26, -0.004, 17.222], [0.326, 9.492, 20.25], [0.331, 9.225, 22.366], [0.324, 0.09, 23.841], [9.082, 6.642, 23.486], [2.079, -0.087, 19.712], [7.329, 3.977, 22.383], [1.84, 4.92, 18.472], [3.827, 2.532, 23.901], [0.334, 7.788, 23.9], [0.321, 6.894, 19.933], [7.977, 2.686, 12.78], [6.42, 5.285, 13.874], [3.803, 1.487, 14.717], [8.489, 6.434, 19.044], [0.25, 7.304, 14.712], [9.418, 9.478, 14.145], [6.731, 5.01, 17.743], [5.543, 0.849, 16.575], [2.709, 6.787, 19.832], [2.714, 6.69, 13.636], [3.903, 9.155, 20.191], [7.737, 3.507, 17.054], [4.893, 9.64, 14.882], [5.629, 8.873, 19.433], [1.95, 8.53, 12.307], [0.313, 1.926, 16.508], [8.587, 5.74, 12.552], [8.532, 8.198, 11.66], [9.685, 4.022, 14.554]]}, "run_times": ["melt and quench of 2 cells with the learned potential PET-MAD, 64 runs (164 atoms): 3,773 to 7,438 s each on 4 vCPUs (AMD EPYC).", "r²SCAN relaxation, 128 runs (164 atoms): 340 to 8,489 s each on 16 vCPUs (AMD EPYC, Intel Xeon).", "HSE06 single point, 4 runs (164 atoms): 819 to 1,460 s each on 16 vCPUs (AMD EPYC)."]}